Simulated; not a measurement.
{"formula": "Zn2SnSe4", "space_group": "I-4", "property": "point defect", "of": {"defect": "Li on Zn's site", "site": ["Zn", "2a", 0, 0, 0]}, "method": {"name": "DD-RSH-CAM supercell at one k-point, with the atoms held where r²SCAN+rVV10 left them after a search in PBEsol, and corrected for its size", "program": "VASP 6.6.1, with our DFT code for the band gap and the permittivities, and pydefect 0.10.1 for the correction", "known_error": "Four deep acceptors' levels were 0.4 to 1.2 eV deeper than measured."}, "notes": ["Only the nearest neighbours are listed, so longer bonds may be left out.", "A shallow level's depth isn't the hybrid's own, since the model takes its mass and permittivity from the study in r²SCAN.", "The remaining notes are on the crystal's structure and ground state.", "The gap in r²SCAN+rVV10 is typically 20 to 30% too narrow, by our tests.", "With spin–orbit coupling a gap in r²SCAN+rVV10 is usually too narrow, so it needn't be nearer the real one than the gap without."], "caution": "Some of these results are doubtful; see the notes after them.", "structure": {"cell": {"a": 5.586, "c": 11.244}, "sites": [["Zn", "2a", 0, 0, 0], ["Zn", "2c", 0, 0.5, 0.25], ["Sn", "2b", 0, 0, 0.5], ["Se", "8g", 0.2277, 0.2586, 0.8634]], "relaxed_in": "r²SCAN+rVV10", "starting_structure": "a calculated one from the Alexandria database"}, "values": {"host_band_gap_eV": 2.14, "stable_charges": [0, -1], "transition_levels": [{"charges": "0/-1", "above_valence_band_eV": 0.07, "below_conduction_band_eV": 2.07, "kind": "shallow acceptor"}]}, "ground_state": {"method": "r²SCAN+rVV10", "program": "our DFT code", "energy_above_hull_meV_per_atom": 27, "magnetic_order": "none"}, "notes_on_the_results": {"notes": ["Charges from +1 to −1 were calculated, in a supercell of 56 atoms whose images lie 11.2 Å apart. There, at one mean-value k-point, away from Γ, VASP relaxed nine defect structures with PBEsol, and then, with r²SCAN+rVV10, the best at each charge that the defect held. A relaxation stops, often at its first step in the second functional, once it is predicted to gain under 4 meV more in the first or 8 meV in the second, and that gain is counted. One that runs out of steps may have up to 50 meV left. The size correction (after Kumagai and Oba) uses a static permittivity of 10.3 to 10.5 by axis. Of two sites it is on the one that is lowest at a charge of −1, by 0.09 eV in PBEsol. Its other charges were started only there, and on another site its levels may differ.", "VASP then ran DD-RSH-CAM on two of the defect's structures and on the perfect cell, with the atoms held. Those are the states that were stable in r²SCAN or might become so, and the hybrid hasn't tested any other charge. The valence-band top is the perfect cell's highest level, moved by r²SCAN's step from its k-point to the true top, and the gap of 2.1 eV is DD-RSH-CAM's by our DFT code. These values leave out spin–orbit coupling, which narrows the ground state's gap by 0.11 eV. DD-RSH-CAM's share of exact exchange falls from 100% at short range to 14% at long range, which is the inverse of the crystal's electronic permittivity, and is half way between at 0.4 Å.", "As the Fermi level rises through the gap, the defect's charge goes from 0 to −1. (0/−1) is shallow: no deeper state of its hole was found, and a hydrogen-like model with a calculated band mass of 0.56 free-electron masses binds it by roughly 0.07 eV. No positive state was found to be stable in the gap.", "Counting from the valence-band top, the study from r²SCAN+rVV10's energies, in HSE06's gap of 1.8 eV, has (0/−1) shallow, about 0.07 eV from the valence-band top by a hydrogen-like model.", "At a charge of −1, it has 4 Se at 2.51 to 2.55 Å, where Zn had 4 Se at 2.46 Å.", "In DD-RSH-CAM some of the charge is in a band at a charge of 0, so that state is left out.", "These further numbers aren't settled. A state at a charge of 0 isn't counted, since some of the charge is in a band. If it is counted, then by DD-RSH-CAM's own states, at 0 and −1, (0/−1) lies 0.29 eV above the valence-band top. The energy of so spread a hole depends on the cell. At its one k-point, the perfect crystal's highest filled level lies 0.12 eV below the valence-band top, and the hole gains up to 0.22 eV by exchange with itself.", "Another form of this crystal is 2 meV per atom lower, so this one may be unstable to a distortion that this supercell can't hold."]}, "run_times": {"this_property": ["Our DFT code, r²SCAN DFPT permittivity and Born charges with their ground state (7 atoms, 128 k-points, further k-points of its own for the field's response): 29 s on 16 vCPUs (AMD EPYC).", "Our DFT code, RPA@r²SCAN dielectric matrix at one q-point with its ground state (7 atoms, 4 k-points, 732 empty bands, 150 eV screening cutoff): 14 s on 16 vCPUs (AMD EPYC).", "Our DFT code, DD-RSH-CAM single point (7 atoms, 5×5×5 k-mesh): 64 s on 16 vCPUs (AMD EPYC).", "Our DFT code, DD-RSH-CAM's screened stand-in single point with band energies (7 atoms, 5×5×5 k-mesh, bands at 2 k-points): 1.9 min on 16 vCPUs (AMD EPYC).", "Our DFT code, r²SCAN single point, 2 runs (7 atoms): 6 s (4×4×4 k-mesh) and 11 s (245 k-points) on 4 vCPUs (AMD EPYC).", "Our DFT code, r²SCAN single point with band energies, 3 runs (7 atoms): from 7 s (4×4×4 k-mesh, bands at 3 k-points) to 11 s (4×4×4 k-mesh, bands at 49 k-points) on 4 vCPUs (AMD EPYC), summing to 26 s.", "Our DFT code, HSE06 single point with band energies (7 atoms, 5×5×5 k-mesh, bands at 2 k-points): 86 s on 16 vCPUs (AMD EPYC).", "Our DFT code, r²SCAN DFPT Γ-point phonons, permittivity and Born charges with their ground state (7 atoms, 128 k-points, further k-points of its own for the field's response): 49 s on 16 vCPUs (AMD EPYC).", "pydefect, finite-size charge corrections, 9 runs: 2 to 3 s each on 4 vCPUs (AMD EPYC), summing to 20 s.", "Its runs, timed or not, include those on the perfect crystal, and the semilocal search for the defect's structures."]}}